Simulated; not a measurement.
{"material": "CoZn₁₃", "family": "compounds of solder joints and wire bonds", "design": {"compound": "CoZn13", "pad": "Co", "solder": "Zn"}, "formula": "CoZn13", "started_from": "a measured structure of the plain compound (Brown, Acta Crystallographica 15, 608, 1962; Crystallography Open Database 2310277)", "space_group_of_that_start": "C2/m", "method": "r²SCAN, at 0 K, with the cell and atoms relaxed and without spin–orbit coupling", "check_against_measurements": {"summary": "For plain compounds the change of volume passed its check against diffraction, where differences between two missed by 1.6 percentage points (root mean square, 106 crystals), or 2.1 for those of Fe and Co (19). Differences in the heat missed calorimetry's by 11 kJ for each mole of atoms on 44 crystals, and by 9 on 8 of Fe and Co. Young's modulus was compared with measurements on 15, one of them calculated in another structure, while Fe₃Al, tried later, gave no value. The energy above rivals is unchecked.", "properties": {"change of volume": {"bar": "met", "least_change_taken_as_resolved": "2.2 percentage points"}, "heat of reaction": {"bar": "missed, with an error in a change of 11 kJ for each mole of atoms, against a bar of 8 and 27 for predicting no change", "least_change_taken_as_resolved": "11.1 kJ/mol of atoms"}, "Young's modulus": {"bar": "missed, with an error in a ratio of a factor of 1.33, against a bar of 1.22 and 1.58 for predicting no change", "least_change_taken_as_resolved": "34%"}}}, "warnings": "The compound is in the lowest of the ordered structures that were tried, which isn't always the one that is known, and it may form only when hot or under pressure. Most measured compounds of Cu, Ni, Fe and Co give out more heat than is calculated, so a positive heat needn't mean that one doesn't form. The rivals are the elements and a list of binary compounds, calculated in the same way, with no solid solutions or ternary compounds. Phonons aren't tested.", "volume_change_on_forming_from_the_solid_elements_percent": -2.44, "heat_of_formation_kJ_per_mole_of_atoms": -4.71, "energy_above_its_rivals_kJ_per_mole_of_atoms": -1.58, "rivals_lowest_mixture_by_shares_of_the_atoms": {"Zn": 0.536, "Co2Zn11": 0.464}, "largest_move_of_an_atom_on_relaxing_angstrom": 0.05, "largest_strain_of_the_cells_shape_percent": 1.2, "passes_the_test_of_stability": true, "test_of_stability": "On relaxing, no atom moves by over 0.6 Å and the cell's shape strains by at most 12%. The crystal also lies at most 5 kJ for each mole of atoms above its rivals, or, if the compound without additives already lies above its own rivals, at most 5 kJ more than that.", "volume_cubic_angstrom_per_atom": 13.812, "density_g_per_cm3": 7.805, "structure_before_relaxing": {"cell_angstrom": [[5.4235, -3.7675, 0.0], [5.4235, 3.7675, 0.0], [-0.9286, 0.0, 4.9049]], "symbols": ["Co", "Zn", "Zn", "Zn", "Zn", "Zn", "Zn", "Zn", "Zn", "Zn", "Zn", "Zn", "Zn", "Zn"], "fractional_positions": [[0.0, 0.0, 0.0], [0.0, 0.0, 0.5], [0.219, 0.219, 0.861], [0.781, 0.781, 0.139], [0.389, 0.389, 0.57], [0.611, 0.611, 0.43], [0.7805, 0.3755, 0.822], [0.2195, 0.6245, 0.178], [0.6245, 0.2195, 0.178], [0.3755, 0.7805, 0.822], [-0.0, 0.353, 0.3], [-0.0, 0.647, 0.7], [0.647, -0.0, 0.7], [0.353, -0.0, 0.3]]}, "structure_after_relaxing": {"cell_angstrom": [[5.2966, -3.7229, -0.0202], [5.2966, 3.7229, -0.0202], [-0.9244, 0.0, 4.9065]], "symbols": ["Co", "Zn", "Zn", "Zn", "Zn", "Zn", "Zn", "Zn", "Zn", "Zn", "Zn", "Zn", "Zn", "Zn"], "fractional_positions": [[0.0, 0.0, 0.0], [-0.0, -0.0, 0.5], [0.22184, 0.22184, 0.86968], [0.77816, 0.77816, 0.13032], [0.38667, 0.38667, 0.56616], [0.61333, 0.61333, 0.43384], [0.7832, 0.3699, 0.8168], [0.2168, 0.6301, 0.1832], [0.6301, 0.2168, 0.1832], [0.3699, 0.7832, 0.8168], [-0.00318, 0.3563, 0.29945], [0.00318, 0.6437, 0.70055], [0.6437, 0.00318, 0.70055], [0.3563, -0.00318, 0.29945]]}, "hill_moduli_GPa": {"young": 123.5, "bulk": 103.2, "shear": 47.5}, "elastic_constants_in_the_relaxed_structures_axes_GPa": [[176.2, 96.4, 59.2, 0.0, -5.1, -0.0], [96.4, 128.2, 72.7, -0.0, -2.5, 0.0], [59.2, 72.7, 173.2, 0.0, 7.1, 0.0], [0.0, -0.0, 0.0, 55.3, 0.0, -0.8], [-5.1, -2.5, 7.1, 0.0, 45.9, -0.0], [-0.0, 0.0, 0.0, -0.8, -0.0, 70.4]], "elasticity": "Voigt order xx, yy, zz, yz, xz, xy, with engineering shears, from stresses under strains of about 1% with the atoms relaxed. The moduli are Hill's means for random grains.", "run_times": ["r²SCAN relaxation of the cell, 2 runs (14 atoms): 111 to 149 s each on 16 vCPUs (AMD EPYC).", "r²SCAN relaxation in a strained cell, 10 runs (14 atoms): 112 to 421 s each on 16 vCPUs (AMD EPYC, Intel Xeon).", "r²SCAN bands in the DFT code (14 atoms): 21 s on 16 vCPUs (AMD EPYC)."]}